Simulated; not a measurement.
{"formula": "Hf2ON2", "space_group": "P1", "property": "refractive index and optical absorption", "method": {"name": "r²SCAN by independent particles, moved to HSE06's gap, without excitons, local fields, phonons or spin–orbit coupling", "program": "dft", "known_error": "In our tests on 54 crystals with direct gaps over 1.2 eV, it missed the refractive index measured below the gap by 3% on average, while Abbe numbers were about a quarter too high, and absorption near the edge was often only half the measured."}, "notes": ["The onsets share the error of HSE06's gap. In our tests on 150 semiconductors to which it gave 1 to 4 eV, HSE06 missed the measured gap by 0.3 eV on average, and was up to about 1 eV too narrow in ionic ones.", "The remaining notes are on the crystal's structure and ground state.", "The gap in r²SCAN is typically 20 to 30% too narrow, by our tests."], "values": {"refractive_index_at_long_wavelengths": 2.47, "electronic_permittivity": 6.11, "refractive_index_at_589_nm": 2.57, "refractive_index_at_589_nm_by_polarisation": {"at 30° from a": 2.55, "at 24° from c": 2.57, "at 29° from b": 2.59}, "birefringence_at_long_wavelengths": 0.032, "birefringence_at_589_nm": 0.037, "abbe_number": 21, "onset_of_direct_absorption_at_1_per_μm_eV": 3.62, "onset_above_band_gap_eV": 0.46, "onset_of_direct_absorption_at_10_per_μm_eV": 4.23, "direct_absorption_at_589_nm_per_μm": 0, "efficiency_of_an_ideal_solar_cell_0.5_μm_thick_by_direct_absorption_percent": 1.2}, "structure": {"cell": {"a": 8.683, "b": 8.705, "c": 8.712, "alpha": 109.57, "beta": 109.33, "gamma": 109.35}, "sites": [["Hf", "1a", 0, 0, 0], ["Hf", "1a", 0.0003, 0.4916, 0.4921], ["Hf", "1a", 0.0369, 0.7438, 0.2164], ["Hf", "1a", 0.2193, 0.9604, 0.6694], ["Hf", "1a", 0.2466, 0.1957, 0.4626], ["Hf", "1a", 0.2621, 0.709, 0.9718], ["Hf", "1a", 0.2957, 0.469, 0.247], ["Hf", "1a", 0.4788, 0.6843, 0.717], ["Hf", "1a", 0.5048, 0.4331, 0.934], ["Hf", "1a", 0.5065, 0.9269, 0.4266], ["Hf", "1a", 0.5469, 0.2432, 0.2115], ["Hf", "1a", 0.7193, 0.9617, 0.1769], ["Hf", "1a", 0.7478, 0.7153, 0.4523], ["Hf", "1a", 0.7673, 0.216, 0.962], ["Hf", "1a", 0.79, 0.4543, 0.7489], ["Hf", "1a", 0.9704, 0.184, 0.7107], ["O", "1a", 0.0179, 0.7496, 0.9455], ["O", "1a", 0.2104, 0.4401, 0.4549], ["O", "1a", 0.2755, 0.7613, 0.7341], ["O", "1a", 0.2937, 0.2071, 0.2332], ["O", "1a", 0.4782, 0.1553, 0.9281], ["O", "1a", 0.5274, 0.4521, 0.6781], ["O", "1a", 0.7383, 0.4704, 0.4967], ["O", "1a", 0.9931, 0.9317, 0.7363], ["N", "1a", 0.026, 0.4436, 0.721], ["N", "1a", 0.0301, 0.253, 0.9959], ["N", "1a", 0.2245, 0.2214, 0.703], ["N", "1a", 0.2389, 0.6622, 0.1839], ["N", "1a", 0.3023, 0.9864, 0.4774], ["N", "1a", 0.4758, 0.9847, 0.1961], ["N", "1a", 0.4913, 0.6747, 0.9689], ["N", "1a", 0.5161, 0.479, 0.1885], ["N", "1a", 0.5269, 0.72, 0.5061], ["N", "1a", 0.7078, 0.1802, 0.6895], ["N", "1a", 0.7224, 0.9386, 0.9143], ["N", "1a", 0.7707, 0.95, 0.4288], ["N", "1a", 0.7838, 0.4858, 0.0023], ["N", "1a", 0.8016, 0.2511, 0.2367], ["N", "1a", 0.9848, 0.6998, 0.4229], ["N", "1a", 0.9875, 0.9756, 0.2339]], "relaxed_in": "r²SCAN", "starting_structure": "a calculated one from the Materials Project"}, "ground_state": {"method": "r²SCAN", "program": "dft", "energy_above_hull_meV_per_atom": 1, "magnetic_order": "none"}, "notes_on_the_results": {"notes": ["Every transition is moved up by 0.74 eV, which makes the least direct gap 3.27 eV, as in HSE06. The band gap in HSE06 is 3.16 eV, and without phonons nothing is absorbed between the two.", "The transition across r²SCAN's least direct gap, at Γ, is weak: its Kane energy 2|p|²/m is 0.16 eV, as a mean over polarisations. That is summed over the 2 transitions within about 0.03 eV of the lowest. The first transition at that point whose mean Kane energy is 1 eV or more lies 1.27 eV higher.", "Direct absorption that is under 1 per μm, but can still matter in a thick piece, begins at the least direct gap of 3.27 eV.", "Some polarisation reaches 1 per μm at 3.57 eV, and at 3.76 eV all of them do, a spread of 0.19 eV. The first polarisation lies at 39° from c and the last at 35° from a, 81° apart.", "Up to 10 eV, the mean ε₂, smoothed, has peaks of 7.3 at 5.6 eV and 7.1 at 7.1 eV.", "Sunlight (AM1.5G) offers 1.2 mA/cm² above the band gap of 3.16 eV, of which a film 500 nm thick on a mirror, with no reflection at its front, absorbs 0.5 by direct transitions. With only the radiative loss of a perfect absorber with that gap, a film's efficiency would be 1.2%."]}, "run_times": {"this_property": ["HSE06 single point with band energies (40 atoms, 3×3×3 k-mesh, bands at 9 k-points): 3.8 min on 32 vCPUs (AMD EPYC).", "r²SCAN single point with independent-particle optics, 2 runs (40 atoms, 48 k-points): 80 s (1 k-point for the optics, 141 empty bands) and 21 min (192 empty bands) on 16 vCPUs (AMD EPYC).", "Together these used 7.8 vCPU-hours."]}}